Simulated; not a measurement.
{"formula": "LaPd2Al", "space_group": "Pnma", "property": "Bader charges", "method": {"name": "r²SCAN, with Bader's analysis of the density", "program": "our DFT code", "known_error": "In our tests on over 100 crystals, our DFT code's and VASP's mean charges of an element differed by 0.01 e in the median, and by about 0.3 e at most, in perchlorates, where our DFT code's match a calculation with all the electrons."}, "notes": ["A Bader charge is not an oxidation state: in a salt it's usually smaller, and in an alloy it also counts how the atoms share the space.", "Our own script averages the atoms' charges, and gives any maximum of the density on a bond between two like atoms of a non-metal or metalloid to those atoms.", "Electrons between the atoms, as in an electride, count as an atom's unless the density has a maximum there."], "values": {"mean_charges_e": {"La": 1.5, "Pd": -1.42, "Al": 1.35}, "mean_basin_volumes_Å3": {"La": 21.6, "Pd": 24.3, "Al": 9.9}}, "structure": {"cell": {"a": 7.611, "b": 6.99, "c": 6.025}, "sites": [["La", "4c", 0.0325, 0.25, 0.1585], ["Pd", "8d", 0.1735, 0.0528, 0.5872], ["Al", "4c", 0.3774, 0.25, 0.8423]], "relaxed_in": "r²SCAN", "starting_structure": "a calculated one from the Alexandria database"}, "ground_state": {"method": "r²SCAN", "program": "our DFT code", "energy_above_hull_meV_per_atom": 0, "magnetic_order": "none"}, "run_times": {"this_property": ["Our DFT code, r²SCAN single point with Bader charges (16 atoms, 300 k-points): 37 s on 16 vCPUs (Intel Xeon)."]}}